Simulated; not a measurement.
{"formula": "RhPd5Al6", "space_group": "Cmmm", "property": "orbital make-up of the electronic states", "method": {"name": "r²SCAN, with Löwdin's projections of the states", "program": "our DFT code", "known_error": "In our tests on 61 crystals, our DFT code and VASP agreed within 0.05 eV on a centre and 1 point on a share nine times in ten, but another choice of orbitals often changes a share by 10 to 60% of itself, and typically moves a centre by 0.1 eV, or by 0.3 for an early metal's d and 0.7 for a metal's p."}, "notes": ["Our DFT code projects the states on free atoms' orbitals, made orthogonal by Löwdin's method, and our own script averages over energy, so counts and shares are approximate.", "A shell's centre is the mean energy of the middle 80% of its filled states, over all its element's atoms, and its marks are the means around their 10% and 90% points. Its count includes its share of the bonds, so a formally empty shell has one too.", "Energies are from the Fermi level, and states are counted down to −12 eV, or −17 for Al 3p. A shell may have gaps between its marks, so its centre is a mean and needn't be a level. Weight in a distant band can pull a mark far out, and the centre too.", "Densities of states are of both spins, and are converged to about 5%, except beside narrow peaks and in dips. Those at the Fermi level are averaged over about 0.1 eV, so beside a steep edge they take in its tail.", "The rest of the states lies in shells that aren't named, such as most elements' outer s, or in no orbital, as between the atoms. Most metals' empty p shells aren't projected on, so their neighbours' counts and shares take in part of that weight."], "structure": {"cell": {"a": 4.298, "b": 12.91, "c": 6.077}, "sites": [["Rh", "2a", 0, 0, 0], ["Pd", "2d", 0, 0, 0.5], ["Pd", "4i", 0, 0.3331, 0], ["Pd", "4j", 0, 0.3319, 0.5], ["Al", "4l", 0, 0.5, 0.2455], ["Al", "8n", 0, 0.1644, 0.2478]], "relaxed_in": "r²SCAN", "starting_structure": "a calculated one from the Alexandria database"}, "values": {"filled_shells": {"Rh 4d": {"electrons_per_atom": 8.6, "centre_eV": -3.08, "lower_mark_eV": -5.5, "upper_mark_eV": -1.2}, "Pd 4d": {"electrons_per_atom": 9.4, "centre_eV": -4.17, "lower_mark_eV": -6.1, "upper_mark_eV": -2.3}, "Al 3p": {"electrons_per_atom": 2.1, "centre_eV": -4.41, "lower_mark_eV": -8.0, "upper_mark_eV": -0.7}}, "states_at_the_fermi_level_per_eV_per_atom": 0.36, "mean_states_per_eV_per_atom_in_ranges_from_the_fermi_level": {"−1.5 to 0 eV": 0.36, "−0.3 to 0 eV": 0.41, "0 to 0.3 eV": 0.32, "0 to 1.5 eV": 0.26}, "shares_at_the_fermi_level_percent": {"Al 3p": 42, "Pd 4d": 27, "Rh 4d": 15, "the rest": 16}, "states_at_the_fermi_level_per_eV_per_atom_of_its_element": {"Rh 4d": 0.65, "Pd 4d": 0.23, "Al 3p": 0.3}}, "ground_state": {"method": "r²SCAN", "program": "our DFT code", "energy_above_hull_meV_per_atom": 49, "magnetic_order": "none"}, "notes_on_the_results": {"notes": ["Within 1.5 eV of the Fermi level the density of states, per eV and atom and averaged over about 0.1 eV, is highest (0.45) at −0.60 eV. It stays above half of that from −1.23 to +1.13 eV. Within 1.5 eV of the Fermi level it is lowest (0.16) at the lower end of that range."]}, "run_times": {"this_property": ["Our DFT code, r²SCAN single point with density of states (12 atoms, 486 k-points, 2,816-point k-mesh for the density of states): 37 s on 16 vCPUs (AMD EPYC)."]}}